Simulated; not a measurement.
{"formula": "LaMoMnSi2", "space_group": "I-4m2", "property": "magnetic ground state among collinear orders", "method": {"name": "r²SCAN", "program": "dft", "known_error": "On metals of V to Ni other than oxides and halides in our tests, it told rightly whether a magnet has a net moment or is an antiferromagnet in 82 of 96, made strong magnets' net moments 14% too large on average, and gave moments to 13 of 22 that have no magnetic order. Its competing phases and elements may have used any of our builds. Put on one zero, their energies agreed within 0.13 meV per atom in nine of ten, but about one magnetic run in fifty ended in another state."}, "notes": ["The moments are spins alone, and a site's is that within a sphere whose radius is about 0.4 of its atom's shortest bond.", "Moments that are too large can reverse the polarisation's sign, as they do in iron.", "In our tests r²SCAN made most magnetic metals' net moments too large, a few by over half. A weak moment can be several times too large, and even a large one may not be real."], "caution": "Some of these results are doubtful; see the notes after them.", "values": {"magnetic_order": "ferrimagnetic", "kind_of_order_is_decided_in_this_method": true, "net_moment_μB_per_formula_unit": 2.1, "magnetisation_T": 0.26, "site_moments_μB": {"La": -0.16, "Mo": -0.6, "Mn": 3.37, "Si": -0.05}, "spin_polarisation_at_fermi_level_percent": -35, "list_of_orders": [{"order": "parallel spins on Mn with Mo opposed", "energy_meV_per_magnetic_atom": 0}, {"order": "spins opposed in none of the Mn–Mn pairs at 4.09 Å and half at 6.29 Å", "energy_meV_per_magnetic_atom": 37}, {"order": "spins opposed in none of the Mn–Mn pairs at 4.09 Å and all at 6.29 Å", "energy_meV_per_magnetic_atom": 57}, {"order": "spins opposed in half of the Mn–Mn pairs at 4.09 Å and half at 6.29 Å", "energy_meV_per_magnetic_atom": 150}, {"order": "spins opposed in all of the Mn–Mn pairs at 4.09 Å and half at 6.29 Å", "energy_meV_per_magnetic_atom": 195}]}, "structure": {"cell": {"a": 4.088, "c": 11.171}, "sites": [["La", "2a", 0, 0, 0], ["Mo", "2c", 0, 0.5, 0.25], ["Mn", "2d", 0, 0.5, 0.75], ["Si", "4e", 0, 0, 0.3817]], "relaxed_in": "r²SCAN", "starting_structure": "a calculated one from the Alexandria database"}, "ground_state": {"method": "r²SCAN", "program": "dft", "energy_above_hull_meV_per_atom": 65}, "notes_on_the_results": {"notes": ["By their coarse meshes of k-points, the list's energies can be several meV off.", "The polarisation is averaged over about 0.1 eV, and is negative since it favours the minority spin.", "This is the lowest state found from six collinear starts. The list's distances and energies, per Mn, are from rougher runs with fewer k-points, on the structure relaxed from parallel spins. With the full k-points, and relaxed only where that promised a gain, the best other state of short period whose large spins aren't parallel (spins opposed in none of the pairs at 4.09 Å and all at 6.29 Å) lies 57 meV per Mn higher. An order that turns over less often, as with two layers up and two down, or unevenly, as with one spin in four, lies closer to parallel spins, at +37 meV per Mn in the rougher runs, but isn't counted as the best other state."]}}